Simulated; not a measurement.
{"series": "A metal's adatom takes a ligand from the terrace and desorbs (the metal and its face: Al on Al(111); the element that it takes: Cl; its other ligands, which are O atoms: 0; the atoms of that element on the cell's terrace: 4)", "what_changes": "the atoms of that element that it already has", "about": "These values are gathered from the members' own records, and the series may have further members that aren't given here. A pair of members is compared in the methods that have both. The methods disagree on it if two put it in opposite orders, each by more than any stated margin, and it's otherwise too close to tell if one is within that margin. Signs are counted likewise. A percentage is null where the mean size is within the margin. Agreement between methods doesn't show that they're right.", "quantities": [{"quantity": "the reaction energy of the ligand's uptake, to the lowest adsorbed product found, in eV", "methods_and_checks": ["Plane-wave PAW DFT on slabs in the DFT code, with no zero-point terms. A learned potential proposed the structures, r²SCAN+rVV10 converged them, and any other method is a single point on those. This sort of step hasn't been checked against measurements. In a related check of 14 measured bonds of H, O, Cl and I atoms to metals, r²SCAN+rVV10 overbound by a mean 12% (28% in the four with a halogen), where RPBE erred by 5%. RPBE has no dispersion term, so can put a state that dispersion binds, as it does a large adsorbed molecule, far too high. The methods' agreement is therefore also counted without it."], "members": [{"member": "1", "note": "Its own record lists a doubt.", "r²SCAN+rVV10": -0.5, "rev-vdW-DF2": -0.43, "RPBE": -0.46}, {"member": "2", "r²SCAN+rVV10": -0.46, "rev-vdW-DF2": -0.4, "RPBE": -0.44}], "agreement": {"margin": 0.03, "all methods but RPBE": {"on_each_member's_sign": {"agree": 2, "disagree": 0}, "on_each_pair's_order": {"agree": 0, "disagree": 0, "too_close_to_tell": 1}}, "all methods": {"on_each_member's_sign": {"agree": 2, "disagree": 0}, "on_each_pair's_order": {"agree": 0, "disagree": 0, "too_close_to_tell": 1}}, "rev-vdW-DF2 against r²SCAN+rVV10": {"on_each_member's_sign": {"agree": 2, "disagree": 0}, "on_each_pair's_order": {"agree": 0, "disagree": 0, "too_close_to_tell": 1}, "mean_difference": 0.065, "mean_absolute_difference_as_percent_of_the_mean_size": 13.5, "mean_absolute_difference_in_changes_between_members_as_percent_of_their_mean_size": 25.0}, "RPBE against r²SCAN+rVV10": {"on_each_member's_sign": {"agree": 2, "disagree": 0}, "on_each_pair's_order": {"agree": 0, "disagree": 0, "too_close_to_tell": 1}, "mean_difference": 0.03, "mean_absolute_difference_as_percent_of_the_mean_size": 6.2, "mean_absolute_difference_in_changes_between_members_as_percent_of_their_mean_size": 50.0}}}, {"quantity": "the desorption energy of the lowest adsorbed product found, in eV", "methods_and_checks": ["Plane-wave PAW DFT on slabs in the DFT code, with no zero-point terms. A learned potential proposed the structures, r²SCAN+rVV10 converged them, and any other method is a single point on those. This sort of step hasn't been checked against measurements. In a related check of 14 measured bonds of H, O, Cl and I atoms to metals, r²SCAN+rVV10 overbound by a mean 12% (28% in the four with a halogen), where RPBE erred by 5%. RPBE has no dispersion term, so can put a state that dispersion binds, as it does a large adsorbed molecule, far too high. The methods' agreement is therefore also counted without it."], "members": [{"member": "1", "note": "Its own record lists a doubt.", "r²SCAN+rVV10": 2.19, "rev-vdW-DF2": 2.13, "RPBE": 1.44}, {"member": "2", "r²SCAN+rVV10": 1.16, "rev-vdW-DF2": 1.17, "RPBE": 0.16}], "agreement": {"margin": 0.03, "all methods but RPBE": {"on_each_member's_sign": {"agree": 2, "disagree": 0}, "on_each_pair's_order": {"agree": 1, "disagree": 0}}, "all methods": {"on_each_member's_sign": {"agree": 2, "disagree": 0}, "on_each_pair's_order": {"agree": 1, "disagree": 0}}, "rev-vdW-DF2 against r²SCAN+rVV10": {"on_each_member's_sign": {"agree": 2, "disagree": 0}, "on_each_pair's_order": {"agree": 1, "disagree": 0}, "mean_difference": -0.025, "mean_absolute_difference_as_percent_of_the_mean_size": 2.1, "mean_absolute_difference_in_changes_between_members_as_percent_of_their_mean_size": 6.8}, "RPBE against r²SCAN+rVV10": {"on_each_member's_sign": {"agree": 2, "disagree": 0}, "on_each_pair's_order": {"agree": 1, "disagree": 0}, "mean_difference": -0.875, "mean_absolute_difference_as_percent_of_the_mean_size": 52.2, "mean_absolute_difference_in_changes_between_members_as_percent_of_their_mean_size": 24.3}}}, {"quantity": "the reaction energy, to the product in the gas, in eV", "methods_and_checks": ["Plane-wave PAW DFT on slabs in the DFT code, with no zero-point terms. A learned potential proposed the structures, r²SCAN+rVV10 converged them, and any other method is a single point on those. This sort of step hasn't been checked against measurements. In a related check of 14 measured bonds of H, O, Cl and I atoms to metals, r²SCAN+rVV10 overbound by a mean 12% (28% in the four with a halogen), where RPBE erred by 5%. RPBE has no dispersion term, so can put a state that dispersion binds, as it does a large adsorbed molecule, far too high. The methods' agreement is therefore also counted without it."], "members": [{"member": "1", "note": "Its own record lists a doubt.", "r²SCAN+rVV10": 1.69, "rev-vdW-DF2": 1.69, "RPBE": 0.99}, {"member": "2", "r²SCAN+rVV10": 0.7, "rev-vdW-DF2": 0.77, "RPBE": -0.27}], "agreement": {"margin": 0.03, "all methods but RPBE": {"on_each_member's_sign": {"agree": 2, "disagree": 0}, "on_each_pair's_order": {"agree": 1, "disagree": 0}}, "all methods": {"on_each_member's_sign": {"agree": 1, "disagree": 1}, "on_each_pair's_order": {"agree": 1, "disagree": 0}}, "rev-vdW-DF2 against r²SCAN+rVV10": {"on_each_member's_sign": {"agree": 2, "disagree": 0}, "on_each_pair's_order": {"agree": 1, "disagree": 0}, "mean_difference": 0.035, "mean_absolute_difference_as_percent_of_the_mean_size": 2.9, "mean_absolute_difference_in_changes_between_members_as_percent_of_their_mean_size": 7.1}, "RPBE against r²SCAN+rVV10": {"on_each_member's_sign": {"agree": 1, "disagree": 1}, "on_each_pair's_order": {"agree": 1, "disagree": 0}, "mean_difference": -0.835, "mean_absolute_difference_as_percent_of_the_mean_size": 69.9, "mean_absolute_difference_in_changes_between_members_as_percent_of_their_mean_size": 27.3}}}]}